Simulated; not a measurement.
{"material": "amorphous Al₂Mg₂O₅ on 4H-SiC", "family": "amorphous insulators on GaN and silicon carbide", "design": {"channel": "4H-SiC", "host": "Al", "guest": "Mg", "share": 0.5, "nitrogen": 0}, "what": "one cell of amorphous Al₂Mg₂O₅", "formula": "Al28Mg28O70", "method": "Quenched from the melt with the learned potential PET-MAD, which also gave the vibrations, and relaxed with its cell in r²SCAN (our DFT code). The gap with vibrations is from one snapshot, so its difference from the gap at rest is noisy. A gap is at Γ. It passes over one filled level for every 20 anions, and up to as many empty ones that are spread over fewer than ten atoms. The optical permittivity is from r²SCAN in VASP.", "check_against_measurements": {"summary": "Barriers for holes were compared with 18 photoemission values from three groups, mostly of simple oxides on GaN. A change of insulator within one group's values was 0.63 eV off, against 1.03 eV for predicting no change, but among the metal oxides alone it was hardly better than predicting no change. Barriers for electrons failed the same check (1.6 eV off, no better than no change), and oxynitrides, the interface's own dipole and the other properties are unchecked.", "properties": {"barrier for holes": {"bar": "missed, with an error in a change of 0.63 eV, where 0.5 was allowed and predicting no change gives 1.03", "least_change_taken_as_resolved": "0.65 eV"}}, "failed": {"barrier for electrons": "an error in a change of 1.63 eV, against a bar of 0.50 and 1.60 for predicting no change"}}, "known_limit": "Against 12 measured cases on GaN and SiC, ten of this method's conduction edges were within about 0.8 eV, as often high as low. MgO's was about 3 eV too low, and that of an oxide of Al and Ti 1.5 eV too high. So a change in the barrier for electrons between insulators was no better than predicting none.", "caveats": ["By our own rule, a cell is partly crystallised if its cations' strongest Bragg peak is over half a perfect crystal's. Glassy ones have 0.15 to 0.4 of it, and some lie between.", "The hybrid's gaps of these glasses can miss those of real films by about 2 eV either way. Silica's is 9.9 eV against a measured 8.9 (Afanas'ev and Stesmans, 2000), and MgO's barriers on GaN are 2.3 eV for holes and 0.1 for electrons, against a measured 1.2 and 2.8 (Supardan and colleagues, 2019)."], "quench_ps": 14.1, "partly_crystallised": false, "density_g_cm3": 2.742, "optical_permittivity_zz": 2.629, "gap_ev": {"r2scan": 3.822, "hse06": 4.861, "dielectric_dependent_pbe0": 6.867, "dielectric_dependent_pbe0_with_vibrations": 6.646}, "cations": {"Al": {"anions_around": 4.179, "median_bond_angstrom": 1.771}, "Mg": {"anions_around": 4.357, "median_bond_angstrom": 2.015}}, "largest_force_left_ev_angstrom": 0.028, "structure_from_learned_potential": {"lattice_angstrom": [[11.545, 0.0, 0.0], [0.0, 11.545, 0.0], [0.0, 0.0, 11.545]], "sites_fractional": [["Mg", 0.2667, 0.8914, 0.9145], ["O", 0.5561, 0.8642, 0.3853], ["O", 0.1894, 0.3001, 0.8384], ["O", 0.862, 0.8646, 0.5005], ["O", 0.25, 0.6169, 0.9784], ["O", 0.1495, 0.7966, 0.8164], ["O", 0.1838, 0.1958, 0.3672], ["Mg", 0.5944, 0.7569, 0.0189], ["O", 0.6356, 0.4525, 0.98], ["Mg", 0.1388, 0.6107, 0.8562], ["O", 0.8358, 0.4793, 0.8514], ["O", 0.2548, 0.9219, 0.3558], ["O", 0.8965, 0.5988, 0.5458], ["O", 0.3505, 0.1891, 0.7202], ["Al", 0.6832, 0.5637, 0.8912], ["O", 0.5784, 0.8094, 0.6822], ["Mg", 0.8448, 0.6486, 0.262], ["Al", 0.9428, 0.4829, 0.4627], ["Mg", 0.7602, 0.9768, 0.9248], ["Mg", 0.4167, 0.5626, 0.2089], ["O", 0.8877, 0.3525, 0.5171], ["Mg", 0.6706, 0.3836, 0.1384], ["Mg", 0.4074, 0.5356, 0.944], ["Al", 0.9232, 0.9772, 0.4236], ["Mg", 0.2839, 0.3175, 0.4243], ["Mg", 0.8231, 0.912, 0.6646], ["Al", 0.1959, 0.5052, 0.5673], ["Mg", 0.3409, 0.9317, 0.2051], ["O", 0.4671, 0.5921, 0.6239], ["Al", 0.0775, 0.3032, 0.9407], ["Al", 0.5518, 0.6665, 0.727], ["Al", 0.5589, 0.9188, 0.7922], ["Mg", 0.4985, 0.8816, 0.5413], ["O", 0.0655, 0.991, 0.4761], ["Mg", 0.0923, 0.2665, 0.2463], ["Mg", 0.3458, 0.0195, 0.7113], ["Al", 0.9566, 0.7417, 0.5283], ["O", 0.2362, 0.0652, 0.181], ["O", 0.6937, 0.0157, 0.7488], ["O", 0.8636, 0.4785, 0.3261], ["Mg", 0.5702, 0.4424, 0.636], ["O", 0.9346, 0.1986, 0.2544], ["Al", 0.9269, 0.5363, 0.9609], ["O", 0.5826, 0.2595, 0.6515], ["Mg", 0.2141, 0.7444, 0.6697], ["O", 0.6426, 0.8739, 0.1809], ["Al", 0.5927, 0.976, 0.289], ["O", 0.1792, 0.5805, 0.6962], ["O", 0.675, 0.2335, 0.8696], ["O", 0.3105, 0.8414, 0.0693], ["Mg", 0.0094, 0.0414, 0.8804], ["Al", 0.4041, 0.3031, 0.1123], ["O", 0.1079, 0.7732, 0.54], ["Al", 0.3368, 0.2656, 0.8568], ["Al", 0.9143, 0.2187, 0.5796], ["O", 0.8595, 0.8028, 0.1756], ["O", 0.5635, 0.454, 0.2548], ["O", 0.6721, 0.5654, 0.7293], ["O", 0.9067, 0.5746, 0.1099], ["Mg", 0.8961, 0.7515, 0.0184], ["O", 0.2187, 0.9713, 0.624], ["O", 0.3605, 0.4457, 0.0826], ["Al", 0.2107, 0.881, 0.4927], ["Al", 0.2148, 0.1231, 0.0461], ["O", 0.468, 0.0451, 0.2541], ["O", 0.2754, 0.5771, 0.4587], ["O", 0.1122, 0.2364, 0.0744], ["Mg", 0.3411, 0.1343, 0.3145], ["Al", 0.5736, 0.3218, 0.9378], ["Al", 0.2261, 0.7208, 0.0943], ["Mg", 0.1911, 0.4901, 0.0959], ["O", 0.4267, 0.2239, 0.4605], ["O", 0.3375, 0.2092, 0.0018], ["O", 0.0777, 0.4329, 0.2162], ["O", 0.6231, 0.4525, 0.4791], ["Mg", 0.7543, 0.3747, 0.421], ["O", 0.6947, 0.257, 0.3244], ["O", 0.8153, 0.0417, 0.0712], ["Al", 0.9943, 0.808, 0.8089], ["O", 0.9788, 0.9551, 0.2812], ["Mg", 0.8446, 0.5983, 0.7096], ["O", 0.5101, 0.6917, 0.1521], ["O", 0.2607, 0.3715, 0.5794], ["Mg", 0.1308, 0.038, 0.3188], ["O", 0.8391, 0.3521, 0.101], ["O", 0.9952, 0.704, 0.3453], ["O", 0.6213, 0.8915, 0.9252], ["Mg", 0.144, 0.5927, 0.3396], ["O", 0.4802, 0.6438, 0.375], ["Al", 0.395, 0.6528, 0.5012], ["O", 0.8218, 0.2192, 0.698], ["O", 0.5491, 0.2736, 0.08], ["Al", 0.6824, 0.1707, 0.7299], ["O", 0.6933, 0.6598, 0.3223], ["O", 0.7444, 0.0224, 0.3032], ["Al", 0.6003, 0.5494, 0.367], ["Mg", 0.1921, 0.2616, 0.6741], ["O", 0.4476, 0.3697, 0.8612], ["O", 0.0547, 0.1809, 0.6283], ["O", 0.4842, 0.0323, 0.6138], ["O", 0.2483, 0.6191, 0.2084], ["O", 0.9834, 0.9726, 0.7216], ["O", 0.3729, 0.2937, 0.2595], ["O", 0.5277, 0.6404, 0.8776], ["Al", 0.7871, 0.9376, 0.1773], ["Al", 0.462, 0.1823, 0.6001], ["O", 0.0827, 0.7713, 0.1142], ["Al", 0.9281, 0.4421, 0.1871], ["Al", 0.0795, 0.03, 0.6206], ["O", 0.3437, 0.7922, 0.549], ["Al", 0.5785, 0.7522, 0.2758], ["O", 0.9147, 0.8926, 0.9128], ["O", 0.0582, 0.4535, 0.9613], ["O", 0.8653, 0.1163, 0.4706], ["Mg", 0.83, 0.3072, 0.8489], ["O", 0.9556, 0.2112, 0.9139], ["O", 0.9789, 0.6637, 0.89], ["Mg", 0.5286, 0.3011, 0.3396], ["O", 0.4084, 0.9238, 0.8237], ["Mg", 0.8986, 0.1906, 0.0862], ["Al", 0.0039, 0.8118, 0.234], ["O", 0.7472, 0.6772, 0.9656], ["O", 0.1724, 0.0381, 0.9282], ["Al", 0.8094, 0.1602, 0.3283], ["O", 0.9052, 0.7596, 0.6921], ["O", 0.0886, 0.4801, 0.4602]]}, "structure_after_r2scan": {"lattice_angstrom": [[11.503, -0.001, 0.222], [-0.001, 11.725, -0.117], [0.222, -0.117, 11.482]], "sites_fractional": [["Mg", 0.2669, 0.8899, 0.913], ["O", 0.555, 0.8601, 0.387], ["O", 0.1876, 0.2959, 0.8405], ["O", 0.865, 0.8648, 0.5033], ["O", 0.2483, 0.6118, 0.9821], ["O", 0.1513, 0.7943, 0.8151], ["O", 0.1783, 0.1895, 0.3602], ["Mg", 0.5881, 0.7602, 0.0227], ["O", 0.624, 0.4603, 0.9747], ["Mg", 0.1414, 0.6112, 0.8581], ["O", 0.8341, 0.4803, 0.8504], ["O", 0.2577, 0.9133, 0.35], ["O", 0.8966, 0.6004, 0.5417], ["O", 0.3515, 0.1922, 0.7159], ["Al", 0.6816, 0.5691, 0.8912], ["O", 0.5805, 0.8113, 0.6848], ["Mg", 0.8505, 0.6498, 0.2624], ["Al", 0.9456, 0.4842, 0.4562], ["Mg", 0.7578, 0.976, 0.926], ["Mg", 0.4125, 0.5646, 0.2221], ["O", 0.8994, 0.3508, 0.5092], ["Mg", 0.6635, 0.4003, 0.129], ["Mg", 0.4104, 0.5367, 0.9519], ["Al", 0.9296, 0.9746, 0.4269], ["Mg", 0.2771, 0.311, 0.4187], ["Mg", 0.8271, 0.9108, 0.6687], ["Al", 0.1936, 0.5043, 0.5642], ["Mg", 0.3484, 0.9278, 0.197], ["O", 0.4691, 0.5947, 0.6321], ["Al", 0.074, 0.2992, 0.9464], ["Al", 0.5541, 0.671, 0.731], ["Al", 0.5607, 0.9205, 0.7967], ["Mg", 0.5009, 0.8811, 0.5461], ["O", 0.0711, 0.9832, 0.4786], ["Mg", 0.0805, 0.2588, 0.2451], ["Mg", 0.3471, 0.0235, 0.7095], ["Al", 0.9575, 0.741, 0.5212], ["O", 0.2445, 0.0591, 0.1737], ["O", 0.6926, 0.0191, 0.7509], ["O", 0.8617, 0.4801, 0.326], ["Mg", 0.5741, 0.4462, 0.6402], ["O", 0.9206, 0.1992, 0.2515], ["Al", 0.927, 0.5337, 0.9582], ["O", 0.5855, 0.2588, 0.647], ["Mg", 0.2121, 0.7392, 0.6639], ["O", 0.6415, 0.8691, 0.1794], ["Al", 0.5906, 0.9701, 0.2922], ["O", 0.1744, 0.5801, 0.6948], ["O", 0.6738, 0.2399, 0.8654], ["O", 0.3179, 0.8345, 0.0621], ["Mg", 0.0089, 0.0392, 0.8873], ["Al", 0.3998, 0.307, 0.1111], ["O", 0.1155, 0.7635, 0.5261], ["Al", 0.3357, 0.2677, 0.8545], ["Al", 0.9205, 0.2191, 0.5734], ["O", 0.8613, 0.806, 0.176], ["O", 0.5645, 0.4503, 0.2631], ["O", 0.6754, 0.5721, 0.7309], ["O", 0.9051, 0.5731, 0.1088], ["Mg", 0.8894, 0.7483, 0.0173], ["O", 0.2206, 0.9704, 0.6239], ["O", 0.3584, 0.4491, 0.0918], ["Al", 0.2146, 0.8808, 0.4913], ["Al", 0.2173, 0.1206, 0.0429], ["O", 0.4702, 0.0399, 0.2534], ["O", 0.2853, 0.5776, 0.4659], ["O", 0.1096, 0.226, 0.0731], ["Mg", 0.342, 0.1329, 0.3061], ["Al", 0.5701, 0.327, 0.9338], ["Al", 0.2298, 0.7197, 0.096], ["Mg", 0.187, 0.494, 0.1065], ["O", 0.4226, 0.2248, 0.4584], ["O", 0.3378, 0.2125, 0.9991], ["O", 0.0693, 0.4187, 0.207], ["O", 0.6361, 0.4636, 0.4863], ["Mg", 0.7574, 0.3708, 0.423], ["O", 0.6882, 0.245, 0.3481], ["O", 0.8103, 0.0404, 0.0713], ["Al", 0.9963, 0.8057, 0.8099], ["O", 0.9844, 0.9577, 0.2815], ["Mg", 0.8492, 0.6009, 0.7091], ["O", 0.5051, 0.6897, 0.1572], ["O", 0.246, 0.3688, 0.5729], ["Mg", 0.1376, 0.0308, 0.3155], ["O", 0.8283, 0.3556, 0.1], ["O", 0.9918, 0.7147, 0.346], ["O", 0.6205, 0.8902, 0.9267], ["Mg", 0.1542, 0.633, 0.3671], ["O", 0.4871, 0.642, 0.3808], ["Al", 0.4023, 0.6528, 0.5099], ["O", 0.8244, 0.2217, 0.6932], ["O", 0.5471, 0.2827, 0.0777], ["Al", 0.6838, 0.1728, 0.7259], ["O", 0.6951, 0.658, 0.3141], ["O", 0.7407, 0.0164, 0.3054], ["Al", 0.6083, 0.5485, 0.3702], ["Mg", 0.1914, 0.2603, 0.6752], ["O", 0.4449, 0.3724, 0.8595], ["O", 0.0573, 0.1784, 0.6252], ["O", 0.4855, 0.0355, 0.6041], ["O", 0.2442, 0.6265, 0.2167], ["O", 0.9842, 0.9734, 0.7256], ["O", 0.3711, 0.2909, 0.2586], ["O", 0.5249, 0.6463, 0.8814], ["Al", 0.7842, 0.9357, 0.1755], ["Al", 0.4656, 0.1828, 0.5938], ["O", 0.0872, 0.7732, 0.1119], ["Al", 0.923, 0.4405, 0.1834], ["Al", 0.0814, 0.0302, 0.6228], ["O", 0.3468, 0.7916, 0.5518], ["Al", 0.5785, 0.7476, 0.2777], ["O", 0.9123, 0.8884, 0.915], ["O", 0.0538, 0.4482, 0.96], ["O", 0.8706, 0.1117, 0.4708], ["Mg", 0.8322, 0.3082, 0.8457], ["O", 0.9511, 0.2106, 0.9162], ["O", 0.9781, 0.6611, 0.8886], ["Mg", 0.5277, 0.2947, 0.3345], ["O", 0.41, 0.9333, 0.8228], ["Mg", 0.8808, 0.1933, 0.087], ["Al", 0.0039, 0.8165, 0.2308], ["O", 0.7422, 0.6791, 0.9697], ["O", 0.1741, 0.0348, 0.9258], ["Al", 0.8034, 0.1517, 0.3357], ["O", 0.912, 0.7602, 0.691], ["O", 0.0917, 0.4972, 0.4524]]}, "run_times": ["r²SCAN and HSE06 on the channel's crystal in our DFT code (8 atoms): 8 s on 16 vCPUs (Intel Xeon).", "melt, quench and vibrations of the glass with PET-MAD, 6 runs (126 atoms): 1,269 to 2,663 s each on 4 vCPUs (AMD EPYC, Intel Xeon).", "r²SCAN relaxation of the glass in our DFT code, 6 runs (126 atoms): 90 to 244 s each on 16 vCPUs (AMD EPYC, Intel Xeon).", "levels of the glass in our DFT code, once with HSE06 and twice with dielectric-dependent PBE0, 6 runs (126 atoms): 185 to 324 s each on 16 vCPUs (AMD EPYC).", "melt and quench of the insulator on the channel with PET-MAD, 10 runs (297 atoms): 968 to 2,097 s each on 16 vCPUs (AMD EPYC, Intel Xeon).", "r²SCAN relaxation of the stack in our DFT code, 10 runs (393 atoms): 152 to 564 s each on 16 vCPUs (AMD EPYC, Intel Xeon)."]}